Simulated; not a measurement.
{"formula": "Cs2U3O8(TeO3)2", "space_group": "P-1", "property": "band gap", "method": {"name": "HSE06, without phonons or spin–orbit coupling, but for the values that name the coupling", "program": "dft"}, "notes": ["The change that spin–orbit coupling makes to the gap is from HSE06 made self-consistent with it.", "Coordinates of k are in the reciprocal axes of the conventional cell."], "values": {"band_gap_eV": 3.95, "gap_type": "indirect", "valence_top_at": "Γ", "conduction_bottom_at": "zone-boundary point k = (0.5, 0, −0.5)", "least_direct_gap_eV": 4.04, "least_direct_gap_at": "Γ", "band_gap_with_spin_orbit_eV": 3.57, "least_direct_gap_with_spin_orbit_eV": 3.69}, "structure": {"cell": {"a": 7.017, "b": 7.662, "c": 8.616, "alpha": 110.48, "beta": 100.01, "gamma": 99.36}, "sites": [["Cs", "2i", 0.2964, 0.63, 0.1797], ["U", "1a", 0, 0, 0], ["U", "2i", 0.3983, 0.8213, 0.7713], ["Te", "2i", 0.1507, 0.3222, 0.4692], ["O", "2i", 0.033, 0.7722, 0.7461], ["O", "2i", 0.0388, 0.1898, 0.9199], ["O", "2i", 0.2013, 0.581, 0.4991], ["O", "2i", 0.3192, 0.9921, 0.0258], ["O", "2i", 0.3582, 0.2573, 0.3701], ["O", "2i", 0.3742, 0.0046, 0.6876], ["O", "2i", 0.3999, 0.6186, 0.8364]], "relaxed_in": "r²SCAN", "starting_structure": "a measured one from the Crystallography Open Database"}, "ground_state": {"method": "r²SCAN", "program": "dft", "energy_above_hull_meV_per_atom": 0, "band_gap_eV": 2.28, "band_gap_with_spin_orbit_eV": 1.9, "magnetic_order": "none"}, "notes_on_the_results": {"notes": ["A uranyl group also absorbs light from about 2.5 eV (Skrodzki et al., 2018, Sci. Rep. 8, 11629), by an excitation within the group, which a band gap leaves out."]}, "run_times": {"this_property": ["HSE06 single point with band energies (21 atoms, 36 k-points, bands at 6 k-points): 3.8 min on 32 vCPUs (AMD EPYC).", "HSE06 single point with band energies (21 atoms, 12 k-points, bands at 1 k-point): 1.9 min on 16 vCPUs (AMD EPYC).", "HSE06+SOC single point with band energies (21 atoms, 12 k-points, bands at 1 k-point): 6.1 min on 32 vCPUs (AMD EPYC).", "Together these used 5.7 vCPU-hours."]}}